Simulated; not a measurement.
{"formula": "Ca3Ru2O7", "space_group": "Cmc2_1", "property": "vacancy", "of": {"defect": "Ru vacancy", "charge": 0}, "method": {"name": "r²SCAN supercell, relaxed in a fixed cell", "program": "dft", "known_error": "In 25 pure metals the vacancy's energy was 0.3 eV from the measured one on average and up to 1.1 eV off; no alloy or metallic compound was checked, and of magnetic compounds only two oxides, whose O vacancies were 0.3 and 0.9 eV too high."}, "notes": ["It is in a ferromagnetic supercell of 96 atoms that repeats every 11.1 Å.", "In the compound the chemical potential of Ru is at most its element's, and wherever it is lower, the vacancy costs less by as much.", "The remaining notes are on the crystal's structure and ground state.", "Without a U, r²SCAN can turn an insulating oxide or halide with moments into a metal.", "r²SCAN can give a metal moments that are too large, or that the real one lacks, and can choose the wrong order."], "caution": "The crystal's structure or ground state is in some doubt; see the notes after the results.", "structure": {"cell": {"a": 19.454, "b": 5.374, "c": 5.548}, "sites": [["Ca", "4a", 0, 0.2338, 0], ["Ca", "8b", 0.1884, 0.2431, 0.1151], ["Ru", "8b", 0.0988, 0.2526, 0.5595], ["O", "4a", 0, 0.338, 0.5803], ["O", "8b", 0.0806, 0.0519, 0.2602], ["O", "8b", 0.1169, 0.4504, 0.8542], ["O", "8b", 0.1987, 0.1794, 0.5382]], "relaxed_in": "r²SCAN", "starting_structure": "a calculated one from the Materials Project"}, "values": {"formation_energy_with_its_atom_put_in_its_element_eV": 1.78, "the_same_with_no_atom_moved_eV": 5.25, "element_as": "hcp Ru (space group P6_3/mmc)", "change_of_net_moment_muB": 2.0}, "ground_state": {"method": "r²SCAN", "program": "dft", "energy_above_hull_meV_per_atom": 8, "magnetic_order": "ferromagnetic", "kind_of_order_is_decided_in_this_method": false}, "notes_on_the_results": {"notes": ["Relaxing moves the nearest atoms: 6 O by 0.15 Å outwards on average. The distances that shorten by 0.4 Å or more, to under 3.6 Å, are 1 Ca–Ca from 3.81 to 3.32 Å, 2 Ca–Ca from 3.91 to 3.44 Å and 1 Ca–O from 3.14 to 2.51 Å.", "A learned potential (PET-OMat) gave DFT its first guess, and found no other low minimum by pushing the atoms around this vacancy. From the undistorted crystal, DFT reached the same energy.", "The remaining notes are on the crystal's structure and ground state.", "Learned potentials relaxed some other structures of this formula and put them higher, and DFT didn't calculate them, so one may still be lower.", "The magnetic order is undecided, since the lowest states are too close to rank with confidence.", "The ground state leaves out spin–orbit coupling, which is strong on Ru, and can change or remove the moments, and with them the order and any gap."]}, "run_times": {"this_property": ["The learned potential PET-OMat, relaxations of a supercell with a vacancy (95 atoms, 1 defect position): 91 s on 16 vCPUs (AMD EPYC).", "r²SCAN relaxation in a fixed cell, 3 runs (16 k-points, spin-polarised): from 3.3 min (96 atoms, 5 steps) to 5.7 min (95 atoms, 7 steps) on 16 vCPUs (AMD EPYC), summing to 12 min.", "r²SCAN single point, 2 runs (24 atoms, spin-polarised): 66 s (64 k-points) and 9.6 min (540 k-points) on 4 vCPUs.", "r²SCAN single point (95 atoms, 16 k-points, spin-polarised): 3.1 min on 16 vCPUs (AMD EPYC).", "r²SCAN single point (95 atoms, 135 k-points, spin-polarised): 10 min on 32 vCPUs (AMD EPYC).", "Together these used 11 vCPU-hours.", "Its runs, timed or not, include those on the perfect crystal, but not any shared ones behind its element's energy."]}}